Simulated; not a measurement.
{"formula": "SnGeOF2", "space_group": "C2/m", "property": "relaxed structure and formation energy", "method": {"name": "r²SCAN+rVV10", "program": "dft", "known_error": "On crystals of molecules or chains in our tests, it missed measured formation enthalpies by 0.07 eV per atom and volumes by 3% on average; but in 131 F-rich crystals, r²SCAN+rVV10, mostly without a U, made every volume smaller than the measured one, by 6% on average. Its competing phases and elements may have used any of our builds. Put on one zero, their energies agreed within 0.13 meV per atom in nine of ten, but about one magnetic run in fifty ended in another state."}, "notes": ["A learned potential took the relaxation's first steps, and DFT finished it. No distortion of lower symmetry was looked for, except any that an order of spins or orbitals brings, so the crystal may be unstable against one.", "The values with spin–orbit coupling rest on a further run, with no atom moved. All the others leave it out.", "The hull is built from a list of measured and predicted phases of these elements, in the same method. Most of those were relaxed by a learned potential and then loosely by DFT, which in a few left the potential's cell as it was.", "Our list of phases has no other structure of this formula, so none was compared.", "The gap in r²SCAN+rVV10 is typically 20 to 30% too narrow, by our tests."], "structure": {"cell": {"a": 8.972, "b": 7.93, "c": 4.856, "beta": 99.46}, "sites": [["Sn", "4g", 0, 0.2106, 0], ["Ge", "4i", 0.2717, 0, 0.5016], ["O", "4i", 0.1117, 0, 0.2104], ["F", "8j", 0.1771, 0.1693, 0.6989]], "relaxed_in": "r²SCAN+rVV10", "before_relaxation": {"source": "a calculated one, made by putting other elements into a structure from the Materials Project or the Crystallography Open Database and relaxing it with the learned potential PET-OMat", "space_group": "C2/m", "cell": {"a": 9.349, "b": 8.384, "c": 4.985, "beta": 101.49}, "sites": [["Sn", "4g", 0, 0.2011, 0], ["Ge", "4i", 0.2643, 0, 0.5217], ["O", "4i", 0.1099, 0, 0.2186], ["F", "8j", 0.1765, 0.1674, 0.7097]]}}, "values": {"formation_energy_eV_per_atom": -1.954, "energy_above_hull_meV_per_atom": 85, "cohesive_energy_eV_per_atom": 4.38, "band_gap_eV": 3.13, "gap_is_direct": false, "least_direct_gap_eV": 3.27, "density_g_per_cm3": 4.78, "volume_Å3_per_atom": 17.04, "magnetic_order": "none", "formation_energy_with_spin_orbit_eV_per_atom": -1.947, "band_gap_with_spin_orbit_eV": 3.11, "least_direct_gap_with_spin_orbit_eV": 3.25, "dimensions_of_bonding": 1, "is_polar": false, "nearest_neighbours_Å": {"Ge–O": 1.84, "Ge–F": 1.93, "Sn–O": 2.12}, "neighbours": {"Sn": "2 O at 2.12 Å (76° apart) and 2 F at 2.35 Å [SnO₂F₂, all to one side, with angles of 76, 83, 85 and 164°]", "Ge": "1 O at 1.84 Å and 2 F at 1.93 Å [GeOF₂ trigonal pyramid]", "O": "1 Ge at 1.84 Å and 2 Sn at 2.12 Å", "F": "1 Ge at 1.93 Å and 1 Sn at 2.35 Å (Ge–F–Sn 144°)"}, "shortest_distances_of_other_pairs_Å": {"Sn–Sn": 3.34, "Sn–Ge": 3.57, "Ge–Ge": 3.98}, "lowest_mixture_of_other_formulas": [{"formula": "SnF2", "space_group": "Pbcn", "share_of_atoms": 0.6, "formation_energy_eV_per_atom": -2.446, "structure_is_from": "our own calculations"}, {"formula": "GeO2", "space_group": "P4_2/mnm", "share_of_atoms": 0.3, "formation_energy_eV_per_atom": -1.903, "structure_is_from": "the Materials Project"}, {"formula": "Ge", "share_of_atoms": 0.1}], "energy_above_that_mixture_meV_per_atom": 85}, "notes_on_the_results": {"notes": ["Through its 2 O and 2 F, Sn shares an edge with 1 Sn, and corners with 4 Ge. Through its 1 O and 2 F, Ge shares corners with 4 Sn.", "The strongest bonds, judged by their lengths, form chains, and the shortest contact between those is F–F at 2.81 Å.", "The formation energy is relative to grey Sn, diamond Ge, O₂ molecules and F₂ molecules.", "The SnF₂ in the mixture lies 5 meV per atom below a measured form, which is in space group C2/c (COD 1523455).", "No moments survive from a start with parallel spins.", "The band gap is indirect, from a point near k = (0, 0.3, 0) to a point near k = (0.03, 0.72, 0.5). The least direct gap lies at a point near k = (0, 0.27, 0). Here k is in the reciprocal axes of the conventional cell."]}, "run_times": {"relaxation_and_ground_state": ["The learned potential PET-MAD, first guess at the structure, which DFT may not use (10 atoms): 12 s on 4 vCPUs (AMD EPYC).", "r²SCAN+rVV10 single point, 2 runs (10 atoms): 5 s (36 k-points) and 10 s (48 k-points, spin-polarised) on 4 vCPUs (AMD EPYC).", "r²SCAN+rVV10 relaxation (10 atoms, 48 k-points, 9 steps): 15 s on 4 vCPUs (AMD EPYC).", "r²SCAN+rVV10 relaxation (10 atoms, 250 k-points, 2 steps): 9 s on 16 vCPUs (AMD EPYC).", "r²SCAN+rVV10 single point with band energies (10 atoms, 60 k-points, bands at 119 k-points): 9 s on 16 vCPUs (AMD EPYC).", "r²SCAN+rVV10 single point with band energies, 2 runs (10 atoms, 60 k-points): 8 s (bands at 23 k-points) and 12 s (bands at 30 k-points) on 4 vCPUs (AMD EPYC).", "r²SCAN+rVV10+SOC single point with band energies (10 atoms, 36 k-points, bands at 14 k-points): 12 s on 16 vCPUs (AMD EPYC).", "Together these used 12 vCPU-minutes."]}}